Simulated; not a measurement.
{"formula": "MgCd3Se4", "space_group": "P-43m", "property": "Bader charges", "method": {"name": "r²SCAN+rVV10, with Bader's analysis of the density", "program": "our DFT code", "known_error": "In our tests on over 100 crystals, our DFT code's and VASP's mean charges of an element differed by 0.01 e in the median, and by about 0.3 e at most, in perchlorates, where our DFT code's match a calculation with all the electrons."}, "notes": ["A Bader charge is not an oxidation state: in a salt it's usually smaller, and in an alloy it also counts how the atoms share the space.", "Our own script averages the atoms' charges, and gives any maximum of the density on a bond between two like atoms of a non-metal or metalloid to those atoms.", "The remaining notes are on the crystal's structure and ground state.", "The gap in r²SCAN+rVV10 is typically 20 to 30% too narrow, by our tests."], "values": {"mean_charges_e": {"Mg": 1.65, "Cd": 0.81, "Se": -1.02}, "mean_basin_volumes_Å3": {"Mg": 6.9, "Cd": 22.1, "Se": 37.3}}, "structure": {"cell": {"a": 6.057}, "sites": [["Mg", "1a", 0, 0, 0], ["Cd", "3c", 0, 0.5, 0.5], ["Se", "4e", 0.2446, 0.2446, 0.2446]], "relaxed_in": "r²SCAN+rVV10", "starting_structure": "a calculated one from the Open Quantum Materials Database"}, "ground_state": {"method": "r²SCAN+rVV10", "program": "our DFT code", "energy_above_hull_meV_per_atom": 8, "magnetic_order": "none"}, "run_times": {"this_property": ["Our DFT code, r²SCAN+rVV10 single point with Bader charges (8 atoms, 256 k-points): 8 s on 4 vCPUs (AMD EPYC)."]}}